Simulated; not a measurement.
{"subject": "Segregation of Al to the coincidence interface of Rh(111) with TiN(001)", "series": ["Guests at the coincidence interface of Rh(111) with TiN(001), in which the guest changes", "Al at the interfaces of Rh (fcc), in which the other material or the faces that meet changes"], "method": "Plane-wave PAW r²SCAN, at a cutoff of 510 eV, with no spin–orbit coupling, zero-point energy or entropy. The periodic cell has 184 sites and one guest for every 1.00 nm² of the interface, 9.7 Å from its images. Its size is fixed, and its second interface, whose atoms are held, is 13.3 Å away across the Rh. The learned potential PET-MAD proposed forms at the interface from 47 starts. r²SCAN relaxed 9 of those forms, mostly the likeliest to be lowest. The perfect crystal, in a cell of 108 sites, was searched likewise. The starts had the guest both on sites and in holes, and an atom that it replaces goes to the perfect crystal. A guest beside a vacancy wasn't tried, and a large one may lie lower there. Nor was it tried on the sites of the TiN or inside that, where it may lie lower. Relaxations ran to 0.015 eV/Å, looser than the program's default, on 4 k-points with a Gaussian smearing of 0.25 eV. Each energy is a single point on 25 k-points, at a smearing of 0.15 eV, with a search for lower electronic states, extrapolated to no smearing. In those the program solves a few k-points and interpolates to the rest, which isn't its default, and the search's trials take a coarser mesh. The other cells' meshes are about as dense. The other methods are such single points on r²SCAN's lowest structures, scaled to their own volume of Rh: PBEsol (480 eV, lengths × 0.9943) and RPBE (480 eV, lengths × 1.0142). Neighbours are an element's atoms up to 1.25 times as far as its nearest. A segregation energy is a form's energy less that of the guest's lowest form in the perfect crystal, so a negative one means that the interface binds it. Whether the guest would dissolve or precipitate isn't tested.", "known_errors": "In our tests on 6 cases at interfaces, twice the area moved the lowest segregation energy by 0.04 eV on average (8% of the mean size, and at most 0.11 eV), and the change in the work of separation by 0.07 eV on average (8% of the mean size, and at most 0.18 eV). Harder searches on other potentials found a form over 0.05 eV lower, in the bulk or at the interface, in none of 20 random cases, and on the faces in 4 of 20. None of those tests had a compound wire or SiO2. ", "lab_check": "Too few measurements could be compared to pass or fail our segregation energies at interfaces. Against the only one, a loosely measured enthalpy at Al's interface with Al₂O₃, r²SCAN bound the guest too weakly, by 57% of the measured size.", "clean_interface": {"method": "r²SCAN", "surface_cells_of_wire_and_partner": [16, 11], "angle_between_their_shortest_lattice_vectors_deg": 4.3, "wire_strain_percent": 0, "partner_principal_strains_percent": [2.4, -0.8], "wire_thickness_A": 13.3, "partner_thickness_A": 8.7, "wire_atoms_in_a_full_layer": 16, "wire_atoms_added_at_the_interface": 0, "wires_outer_layers": [{"atoms": 16, "spacing_from_the_partners_first_layer_A": 2.33}], "pairs_across_the_interface": {"Rh-N": {"shortest_A": 2.12, "within_2.56_A": {"pairs_per_nm2": 5.0, "mean_A": 2.19}}, "Rh-Ti": {"shortest_A": 2.45, "within_3.62_A": {"pairs_per_nm2": 45.0, "mean_A": 2.95}}}, "work_of_separation_J_m2": 2.17, "work_of_parting_one_layer_within_the_wire_J_m2": 3.82, "found_by": "learned potentials' searches over translations and the number of the wire's atoms, with the lowest forms relaxed in r²SCAN. The orientation and termination were chosen, and the interface was kept sharp."}, "in_the_perfect_crystal": [{"form": "in place of Rh", "r²SCAN": {"site_without_the_guest": {"neighbours": "12 Rh at a mean 2.69 Å", "Voronoi_volume_A3": 13.7}, "guest_to_neighbours_A": {"Rh": [2.68, 2.68, 2.68, 2.68, 2.68, 2.68, 2.68, 2.68, 2.68, 2.68, 2.68, 2.68]}, "guest_Voronoi_volume_A3": 13.6, "largest_move_of_the_host_A": 0.01, "guest_Bader_charge_e": 2.13}}], "at_the_interface": [{"form": "in place of Rh, 3.3 Å from the plane", "such_places_per_nm2": 1.0, "r²SCAN": {"site_without_the_guest": {"neighbours": "12 Rh at a mean 2.71 Å", "Voronoi_volume_A3": 14.1}, "guest_to_neighbours_A": {"Rh": [2.57, 2.62, 2.65, 2.66, 2.69, 2.7, 2.7, 2.71, 2.73, 2.77, 2.84, 2.85]}, "guest_Voronoi_volume_A3": 14.0, "largest_move_of_the_host_A": 0.04, "guest_Bader_charge_e": 2.07, "segregation_energy_eV": -0.14}}, {"form": "in place of Rh, 3.4 Å from the plane", "such_places_per_nm2": 1.0, "r²SCAN": {"site_without_the_guest": {"neighbours": "12 Rh at a mean 2.70 Å", "Voronoi_volume_A3": 13.8}, "guest_to_neighbours_A": {"Rh": [2.61, 2.63, 2.64, 2.65, 2.69, 2.69, 2.7, 2.7, 2.71, 2.72, 2.73, 2.77]}, "guest_Voronoi_volume_A3": 13.7, "largest_move_of_the_host_A": 0.05, "guest_Bader_charge_e": 2.1, "segregation_energy_eV": -0.12}}, {"form": "in place of Rh, 3.5 Å from the plane", "such_places_per_nm2": 1.0, "r²SCAN": {"site_without_the_guest": {"neighbours": "12 Rh at a mean 2.68 Å", "Voronoi_volume_A3": 13.6}, "guest_to_neighbours_A": {"Rh": [2.61, 2.61, 2.64, 2.65, 2.66, 2.67, 2.68, 2.69, 2.69, 2.7, 2.71, 2.72]}, "guest_Voronoi_volume_A3": 13.4, "largest_move_of_the_host_A": 0.07, "guest_Bader_charge_e": 2.12, "segregation_energy_eV": -0.11}}, {"form": "in place of Rh, 3.4 Å from the plane (the tightest site)", "such_places_per_nm2": 1.0, "r²SCAN": {"site_without_the_guest": {"neighbours": "12 Rh at a mean 2.68 Å", "Voronoi_volume_A3": 13.6}, "guest_to_neighbours_A": {"Rh": [2.6, 2.62, 2.65, 2.65, 2.67, 2.67, 2.67, 2.67, 2.7, 2.71, 2.72, 2.73]}, "guest_Voronoi_volume_A3": 13.5, "largest_move_of_the_host_A": 0.05, "guest_Bader_charge_e": 2.13, "segregation_energy_eV": -0.09}}, {"form": "in place of Rh, 3.5 Å from the plane", "such_places_per_nm2": 1.0, "r²SCAN": {"site_without_the_guest": {"neighbours": "12 Rh at a mean 2.68 Å", "Voronoi_volume_A3": 13.6}, "guest_to_neighbours_A": {"Rh": [2.63, 2.63, 2.65, 2.66, 2.67, 2.67, 2.67, 2.69, 2.69, 2.7, 2.7, 2.73]}, "guest_Voronoi_volume_A3": 13.5, "largest_move_of_the_host_A": 0.07, "guest_Bader_charge_e": 2.12, "segregation_energy_eV": -0.07}}, {"form": "in place of Rh, 3.5 Å from the plane", "such_places_per_nm2": 1.0, "r²SCAN": {"site_without_the_guest": {"neighbours": "12 Rh at a mean 2.68 Å", "Voronoi_volume_A3": 13.6}, "guest_to_neighbours_A": {"Rh": [2.62, 2.62, 2.66, 2.67, 2.67, 2.68, 2.68, 2.68, 2.68, 2.69, 2.69, 2.74]}, "guest_Voronoi_volume_A3": 13.5, "largest_move_of_the_host_A": 0.05, "guest_Bader_charge_e": 2.12, "segregation_energy_eV": -0.07}}, {"form": "in place of Rh, 3.2 Å from the plane (the roomiest site)", "such_places_per_nm2": 1.0, "r²SCAN": {"site_without_the_guest": {"neighbours": "12 Rh at a mean 2.73 Å", "Voronoi_volume_A3": 14.4}, "guest_to_neighbours_A": {"Rh": [2.64, 2.66, 2.67, 2.68, 2.68, 2.71, 2.71, 2.72, 2.74, 2.81, 2.83, 2.89]}, "guest_Voronoi_volume_A3": 14.3, "largest_move_of_the_host_A": 0.03, "guest_Bader_charge_e": 2.02, "segregation_energy_eV": -0.07}}], "lowest_form": {"segregation_energy_eV": {"r²SCAN": -0.14, "PBEsol": -0.16, "RPBE": -0.13}, "agreement": "The methods agree on the sign. In r²SCAN, PBEsol and RPBE the interface binds the guest. They span 0.03 eV, or 19% of the largest."}, "cohesion": {"method": "The cell is parted between its two materials by 13 Å of vacuum, with a dipole correction, and relaxed. The change in the work of separation is the guest's energy on the faces less that in its lowest form at the interface (Rice and Wang's measure), so a positive one strengthens it and a negative one embrittles it. This is ideal brittle parting, with no plasticity, and it matters only as far as the guest gathers there. r²SCAN relaxed 3 of the potential's forms on the faces. The two materials stay joined at the cell's second interface.", "lab_check": "This sort missed its lab check, of the sign of a guest's effect on adhesion. With the guest in the lowest form that counted on either face, r²SCAN (in some cases r²SCAN+rVV10) had the right sign in 12 of 13 cases where it lowers a measured adhesion, and in 6 of 11 where it raises one (3 of 11 before we found values on oxides' faces unsound, and stopped counting them). With the guest kept on the wire's face those were 9 of 13 and 9 of 11. Most of the measurements are loose, and a bare face can be far more reactive than a real one.", "doubts": ["Some of these results are doubtful; see the notes after them."], "with_the_guest_on_the_face_of_the_wire": {"form": "in place of Rh, in the outermost plane of the face of Rh", "r²SCAN": {"site_without_the_guest": {"neighbours": "9 Rh at a mean 2.68 Å"}, "guest_to_neighbours_A": {"Rh": [2.66, 2.66, 2.66, 2.68, 2.68, 2.68, 2.69, 2.7, 2.7]}, "largest_move_of_the_host_A": 0.03, "guest_Bader_charge_e": 1.75, "change_in_work_function_eV": -0.04, "segregation_energy_eV": -0.27}, "change_in_work_of_separation_eV_per_guest": {"r²SCAN": -0.13, "PBEsol": -0.2, "RPBE": -0.06}, "at_this_coverage": {"r²SCAN": {"J_m2": -0.02, "percent_of_the_clean_work": -1.0}}, "agreement": "The methods agree on the sign. In r²SCAN, PBEsol and RPBE it lowers the work of separation of the interface. They span 0.14 eV, or 70% of the largest."}, "with_the_guest_on_the_face_of_the_other_material": {"form": "added, 1.9 Å beyond the outermost plane of the face of TiN", "r²SCAN": {"guest_to_neighbours_A": {"N": [1.89]}, "largest_move_of_the_host_A": 0.1, "guest_Bader_charge_e": 0.47, "change_in_work_function_eV": 0.76, "segregation_energy_eV": 3.06}, "change_in_work_of_separation_eV_per_guest": {"r²SCAN": 3.19, "PBEsol": 3.14, "RPBE": 3.06}, "at_this_coverage": {"r²SCAN": {"J_m2": 0.51, "percent_of_the_clean_work": 23.5}}, "agreement": "The methods agree on the sign. In r²SCAN, PBEsol and RPBE it raises the work of this parting, which isn't the easiest. They span 0.13 eV, or 4% of the largest."}, "notes_on_the_results": {"doubts": ["In r²SCAN, on the faces, the cell without the guest is magnetic, which may be an artefact."]}}, "structure": {"about": "The lowest form at the interface, relaxed in r²SCAN, in Å, from the guest outwards. The interface is normal to z.", "cell": [[-2.687, 9.309, 0.0], [-10.749, 0.0, 0.0], [0.408, 1.382, 21.998]], "atoms": "Al 0.00 0.00 0.00; Rh 1.39 -0.78 2.01; Rh -1.28 -2.29 -0.01; Rh -1.30 2.31 0.03; Rh -2.66 0.02 -0.03; Rh 1.33 2.33 -0.21; Rh 2.69 0.02 -0.26; Rh 1.36 -2.33 -0.16; Rh -1.30 0.78 -2.25; Rh 0.09 1.53 2.26; Rh 0.03 -1.54 -2.30; Rh 1.34 0.78 -2.37; Rh -1.43 -0.77 2.34; Rh 2.69 1.54 1.93; Rh -2.63 -1.53 -2.27; Rh -0.01 -3.10 2.35; Rh 0.00 3.10 -2.35; Rh 2.68 -1.54 -2.39; Rh -2.76 1.59 2.29; Ti 0.47 -0.90 4.36; Rh 4.01 -0.78 1.95; Rh 1.39 3.90 1.95; Rh 2.75 -3.09 1.98; Rh 0.05 -4.62 -0.02; Rh -2.76 -3.13 2.01; Rh -4.00 2.34 -0.12; Rh 0.01 4.64 -0.17; Rh -4.01 -2.33 -0.20; Rh -4.11 -0.81 2.02; N 0.82 1.21 4.42; Rh 4.04 -2.31 -0.25; Rh -3.98 0.80 -2.30; Rh -1.29 -3.86 -2.28; Rh -2.64 3.11 -2.26; Rh 4.05 2.32 -0.23; Rh -1.28 3.87 2.33; Rh 1.35 -3.88 -2.33; Rh -1.28 -0.76 -4.50; Rh 2.70 3.10 -2.38; Rh 4.06 0.78 -2.38; N -1.60 -0.49 4.46; Rh 0.02 1.55 -4.57; Rh 1.36 -0.78 -4.60; Ti -1.26 1.66 4.43; Ti 2.96 0.71 4.25; Rh -5.35 -0.01 -0.21; Rh -2.68 -4.65 -0.18; N 0.10 -3.01 4.46; N 2.56 -1.34 4.55; Rh -2.63 1.57 -4.48; Ti -2.01 -2.60 4.36; Rh 0.05 -3.10 -4.57; Rh 2.70 1.56 -4.57; Ti 1.25 3.28 4.33; Ti -3.73 -0.02 4.34; N -0.89 3.77 4.44; N -3.31 2.05 4.43; Rh 4.04 3.87 2.00; Ti 2.20 -3.45 4.35; Rh -5.41 1.53 2.01; Rh -4.09 3.87 2.04; Rh -2.62 -3.08 -4.47; Rh -3.98 -0.76 -4.47; Rh -3.99 -3.87 -2.36; Rh 4.03 -3.88 -2.38; Rh 5.40 -1.55 -2.37; Rh 4.03 -0.77 -4.55; Rh -1.31 3.88 -4.57; Rh 1.35 3.88 -4.57; Rh 2.70 -3.10 -4.61; N 3.28 2.91 4.53; N -4.06 -2.16 4.59; Rh 5.38 -3.11 1.97; Ti 4.63 -1.78 4.23; N 0.46 -0.90 6.52; Rh -5.33 3.11 -2.34; Ti 0.84 1.21 6.54; Ti -2.99 4.20 4.37; N 4.99 0.36 4.56; Ti -1.62 -0.49 6.56; Rh 0.02 -0.01 -6.80; N -1.25 1.64 6.52; Rh 5.39 -4.65 -0.24; Rh -2.63 0.03 -6.63; Rh -3.97 3.90 -4.47; Ti 2.55 -1.33 6.54; Rh -5.34 1.56 -4.50; N 2.91 0.79 6.52; Rh 4.05 3.89 -4.51; Rh -1.30 -2.31 -6.71; Ti 0.09 -3.01 6.57; Rh 1.38 2.35 -6.76; Rh 2.73 0.03 -6.77; Rh -1.33 2.32 -6.80; N -1.98 -2.59 6.54; N 4.26 -3.87 4.56; Rh 1.38 -2.33 -6.85; N 1.20 3.33 6.50; Ti -5.43 2.58 4.33; N -3.69 -0.05 6.53; Ti -0.89 3.77 6.54; Ti -3.34 2.06 6.57; Rh 5.38 -3.09 -4.53; N 2.18 -3.44 6.52; Ti 3.29 2.90 6.54; Ti -4.06 -2.15 6.56; Rh -3.98 -2.32 -6.59; Rh -3.97 2.35 -6.60; Rh 4.05 2.33 -6.69; N 4.62 -1.75 6.57; Rh 0.02 -4.65 -6.78; N -5.04 4.63 4.57; Rh 4.05 -2.29 -6.79; Ti 4.98 0.38 6.55; N -2.96 4.18 6.53; Rh -2.63 -4.64 -6.59; Rh -5.34 0.00 -6.65; Rh 2.73 -4.64 -6.79; Ti 0.46 -0.87 8.65; Ti 4.27 -3.87 6.54; Ti 6.34 -4.23 4.27; N 0.83 1.22 8.67; N -5.40 2.49 6.54; N -1.61 -0.47 8.69; Ti -1.25 1.66 8.63; N 3.64 5.03 6.56; Rh 1.43 0.83 -8.93; N 2.54 -1.32 8.69; Ti 2.91 0.77 8.66; N 0.09 -3.01 8.69; Rh -1.29 0.74 -9.11; Rh 0.05 -1.64 -9.14; Ti -1.98 -2.59 8.69; Rh -2.66 -1.53 -8.78; Ti 1.20 3.32 8.61; Ti -3.69 -0.05 8.69; Rh 0.08 3.11 -8.92; Ti -5.04 4.61 6.59; N -0.89 3.77 8.67; Ti 2.17 -3.42 8.64; N -3.33 2.07 8.70; Rh 2.76 -1.42 -9.11; Rh -3.97 0.79 -8.74; N 3.28 2.90 8.69; Rh 5.38 -4.63 -6.72; N -4.05 -2.18 8.73; Rh -1.39 -3.87 -8.98; Rh -2.70 3.08 -9.09; Rh 4.17 0.84 -9.05; Ti 4.63 -1.76 8.70; Rh 1.41 -3.97 -9.09; Rh 2.76 3.17 -9.11; N 4.98 0.36 8.71; Ti -2.96 4.18 8.67; Rh -3.97 -3.86 -8.74; N 4.25 -3.86 8.69; Ti -5.40 2.49 8.69; Rh 5.49 -1.53 -8.86; Rh -5.31 3.12 -8.72; Ti 3.64 5.02 8.70; Rh 4.09 -3.77 -9.13; N 0.46 -0.85 10.75; Ti 0.81 1.28 10.80; N -1.24 1.67 10.76; Ti -1.58 -0.50 10.85; N -5.03 4.60 8.73; Ti 2.53 -1.33 10.78; N 2.91 0.74 10.76; N 1.19 3.33 10.64; Ti 0.13 -3.04 10.80; N -1.96 -2.57 10.78; N -3.69 -0.05 10.73; Ti -0.84 3.78 10.80; N 2.16 -3.40 10.74; Ti -3.28 2.05 10.88; Ti 3.22 2.88 10.80; Ti -4.08 -2.11 10.89; N 4.61 -1.80 10.78; Ti 4.96 0.40 10.83; N -2.94 4.20 10.80; Ti 4.24 -3.94 10.79; N -5.43 2.47 10.81; N 3.62 4.99 10.80; Ti -5.06 4.62 10.87"}, "run_times": ["relaxations with the learned potential PET-MAD, which propose the guest's sites, 3 runs (108 to 184 atoms): 85 to 233 s each on 16 vCPUs (AMD EPYC).", "r²SCAN relaxation, 3 runs (108 to 109 atoms): 135 to 256 s each on 8 vCPUs (AMD EPYC).", "r²SCAN single point, with a search for lower electronic states, in the DFT code, 2 runs (108 to 184 atoms): 35 to 170 s each on one H200.", "r²SCAN single point, with a search for lower electronic states, in the DFT code, 9 runs (108 to 184 atoms): 406 to 2,589 s each on 16 vCPUs (AMD EPYC, AMD EPYC 9755, Intel Xeon, Intel Xeon 6975P-C).", "PBEsol stresses of the perfect crystal, for its lattice, in the DFT code (1 atoms): 6 s on 16 vCPUs (AMD EPYC).", "PBEsol single point, with a search for lower electronic states, in the DFT code (108 atoms): 180 s on 16 vCPUs (AMD EPYC).", "PBEsol single point, with a search for lower electronic states, in the DFT code, 5 runs (108 to 185 atoms): 25 to 51 s each on one H100.", "RPBE stresses of the perfect crystal, for its lattice, in the DFT code (1 atoms): 5 s on 16 vCPUs (AMD EPYC).", "RPBE single point, with a search for lower electronic states, in the DFT code (108 atoms): 289 s on 16 vCPUs (AMD EPYC).", "RPBE single point, with a search for lower electronic states, in the DFT code, 3 runs (108 to 184 atoms): 24 to 46 s each on one H200.", "r²SCAN relaxation, 15 runs (184 to 185 atoms): 207 to 935 s each on 16 vCPUs (AMD EPYC, AMD EPYC 9755, Intel Xeon, Intel Xeon Platinum 8488C).", "PBEsol single point, with a search for lower electronic states, in the DFT code, 2 runs (184 atoms): 29 to 42 s each on one H200.", "RPBE single point, with a search for lower electronic states, in the DFT code, 4 runs (184 to 185 atoms): 32 to 52 s each on one H100.", "r²SCAN relaxation (184 atoms): 18 s on one H200.", "r²SCAN single point, with a search for lower electronic states, in the DFT code, 3 runs (184 to 185 atoms): 3,058 to 5,503 s each on 32 vCPUs (AMD EPYC, Intel Xeon)."]}